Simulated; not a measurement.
{"formula": "SiC", "space_group": "P6_3mc", "property": "point defect", "of": {"defect": "Hf on Si's site", "site": ["Si", "2a", 0, 0, 0]}, "method": {"name": "HSE06 supercell at one k-point, with the atoms relaxed from where r²SCAN left them after a search in PBEsol, and corrected for its size, with r²SCAN's changes of energy in a larger supercell of 184 atoms", "program": "VASP 6.6.1, with our DFT code for the band gap and the permittivities, and pydefect 0.10.1 for the correction", "known_error": "Twelve levels of V to Ni in five semiconductors, none an oxide or halide, lay 0.2 eV too near the valence band on average and up to 0.75; those tests had no larger supercell, no relaxation in the hybrid and no 4d or 5d guest. This method failed a later check on impurities of many sorts, though it would have passed without the cases in Ge. It missed 11 of 52 measured levels, and we allowed at most a fifth. With each missed one put at a band edge, it was off by 17% of the gap on average, and a guess of mid-gap by 24%. That leaves out 54 more, which it hadn't settled or hadn't been run for. Of the 33 in hosts other than Ge it missed 2, and was off by 9%, against that guess's 24%."}, "notes": ["Where Hf has a partly filled d or f shell, its levels are less sure, since its starting structures and spins come from semilocal functionals, and a hybrid too can misplace such a shell.", "An electron that might trap itself beside it wasn't sought. Only the nearest neighbours are listed, so longer bonds may be left out. An element's sites are numbered in the order in which the structure lists them.", "Spin–orbit coupling is left out, though it is strong in the 5d shell of Hf, so any level or spin that involves that shell is less sure.", "The remaining notes are on the crystal's structure and ground state.", "A crystal with this formula and space group has been made, but this one began from another, predicted structure, and needn't have the same arrangement of atoms.", "The gap in r²SCAN is typically 20 to 30% too narrow, by our tests."], "caution": "Some of these results are doubtful; see the notes after them.", "structure": {"cell": {"a": 3.078, "c": 10.076}, "sites": [["Si", "2a", 0, 0, 0], ["Si", "2b", "1/3", "2/3", 0.2501], ["C", "2a", 0, 0, 0.1874], ["C", "2b", "1/3", "2/3", 0.4381]], "relaxed_in": "r²SCAN", "starting_structure": "a calculated one from the Alexandria database"}, "values": {"host_band_gap_eV": 3.14, "stable_charges": [0], "transition_levels": []}, "ground_state": {"method": "r²SCAN", "program": "our DFT code", "energy_above_hull_meV_per_atom": 0, "magnetic_order": "none"}, "notes_on_the_results": {"notes": ["Charges from +2 to −2 were calculated, in a supercell of 96 atoms whose images lie 10.1 Å apart. There, at one mean-value k-point, away from Γ, VASP relaxed 42 defect structures with PBEsol, and then, with r²SCAN, the best at each charge that the defect held. A relaxation stops, often at its first step in the second functional, once it is predicted to gain under 4 meV more in the first or 8 meV in the second, and that gain is counted. One that runs out of steps may have up to 50 meV left. The size correction (after Kumagai and Oba) uses a static permittivity of 9.8 to 10.4 by axis. Each of two sites of Si had its own search through the charges. The numbers here are for the site Si1, on which the defect costs least in r²SCAN, to within 0.1 eV, in mid-gap.", "VASP then relaxed the perfect cell and three of the defect's structures in HSE06, on the same lattice. The perfect cell's atoms hardly moved. The valence-band top is the perfect cell's highest level, moved by r²SCAN's step from its k-point to the true top, and the gap of 3.1 eV is HSE06's by our DFT code.", "With r²SCAN, VASP also relaxed the states that are stable or nearly so in a larger supercell, of 184 atoms whose images lie 13.0 Å apart, and corrected them likewise. That changed their energies by −0.06 eV at 0. HSE06 wasn't run in that cell, and its energies at those charges are given the same changes.", "The defect is neutral at every Fermi level, with no level found in the gap. No positive state was found to be stable in the gap. No negative state was found to be stable in the gap (though the crossing (0/−1) lies only 0.35 eV inside the conduction band).", "Counting from the valence-band top, the study from r²SCAN's energies, in the same gap, has no level in the gap.", "At a charge of 0, it has 4 C at 2.09 to 2.11 Å, where Si had 4 C at 1.88 Å.", "The defect's own relaxation in HSE06 gained 0.00 eV at 0, 0.03 eV at −1 and 0.04 eV at −2.", "The levels on the other site are only for information, and are from r²SCAN's energies in the first supercell, counted from HSE06's valence-band top. On Si2 it costs 0.24 eV more in mid-gap, and has no level in the gap.", "HSE06 often makes so wide a gap too narrow, by a few tenths of an eV or, in the widest, by over 2 eV, so levels may lie further from one edge or both than is given, and one just inside the true gap may be missed.", "The functionals r²SCAN and HSE06 agree that this defect stays neutral, with no donor or acceptor level. These results aren't independent: the hybrid starts from r²SCAN's structures and spins and tries no other charge, and r²SCAN takes HSE06's band edges. The defect wasn't calculated in DD-RSH-CAM.", "Across a series of dopants on Si's site in this crystal, r²SCAN, HSE06 and DD-RSH-CAM agree on the trend of the levels that all three give as values. Among 8 dopants, 39 pairs of those levels have the same charges and lie at least 5% of the gap apart in some functional, and all three put 39 of these pairs in the same order. That leaves out any level that one of them doesn't settle, on which they may agree less. On whether a dopant can turn positive, negative, both or neither anywhere in the gap, they agree for 6 of the 8 whose stable charges all three give."]}, "run_times": {"this_property": ["Our DFT code, r²SCAN single point (8 atoms, 192 k-points): 10 s on 4 vCPUs (Intel Xeon).", "Our DFT code, HSE06 single point with band energies (8 atoms, 192 k-points, bands at 2 k-points): 10 s on 16 vCPUs (Intel Xeon).", "Our DFT code, r²SCAN single point with band energies (8 atoms, 300 k-points, bands at 4 k-points): 7 s on 4 vCPUs (Intel Xeon).", "Our DFT code, r²SCAN DFPT Γ-point phonons, permittivity and Born charges with their ground state (8 atoms, 192 k-points, further k-points of its own for the field's response): 13 s on 16 vCPUs (Intel Xeon).", "pydefect, finite-size charge corrections, 46 runs: 2 to 4 s each on 4 vCPUs (AMD EPYC), summing to 1.8 min.", "Its runs, timed or not, include those on the perfect crystal, and the semilocal search for the defect's structures."]}}